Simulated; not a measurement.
{"formula": "Zr2PTe", "space_group": "R3m", "property": "orbital make-up of the electronic states", "method": {"name": "r²SCAN, with Löwdin's projections of the states", "program": "our DFT code", "known_error": "In our tests on 61 crystals, our DFT code and VASP agreed within 0.05 eV on a centre and 1 point on a share nine times in ten, but another choice of orbitals often changes a share by 10 to 60% of itself, and typically moves a centre by 0.1 eV, or by 0.3 for an early metal's d and 0.7 for a metal's p."}, "notes": ["Our DFT code projects the states on free atoms' orbitals, made orthogonal by Löwdin's method, and our own script averages over energy, so counts and shares are approximate.", "A shell's centre is the mean energy of the middle 80% of its filled states, over all its element's atoms, and its marks are the means around their 10% and 90% points. Its count includes its share of the bonds, so a formally empty shell has one too.", "Energies are from the Fermi level, and states are counted down to −17 eV. A shell may have gaps between its marks, so its centre is a mean and needn't be a level. Weight in a distant band can pull a mark far out, and the centre too.", "Densities of states are of both spins, and are converged to about 5%, except beside narrow peaks and in dips. Those at the Fermi level are averaged over about 0.1 eV, so beside a steep edge they take in its tail.", "The rest of the states lies in shells that aren't named, such as most elements' outer s, or in no orbital, as between the atoms. Most metals' empty p shells aren't projected on, so their neighbours' counts and shares take in part of that weight.", "These states are calculated without spin–orbit coupling, which would split Te 5p."], "caution": "The crystal's structure or ground state is in some doubt; see the notes after the results.", "values": {"filled_shells": {"Zr 4d": {"electrons_per_atom": 3.2, "centre_eV": -3.19, "lower_mark_eV": null, "upper_mark_eV": -0.5}, "P 3p": {"electrons_per_atom": 3.7, "centre_eV": -4.53, "lower_mark_eV": -6.0, "upper_mark_eV": -3.3}, "Te 5s": {"electrons_per_atom": 1.7, "centre_eV": -12.74, "lower_mark_eV": -13.5, "upper_mark_eV": -10.9}, "Te 5p": {"electrons_per_atom": 4.4, "centre_eV": -4.4, "lower_mark_eV": -6.2, "upper_mark_eV": -2.6}}, "states_at_the_fermi_level_per_eV_per_atom": 0.52, "mean_states_per_eV_per_atom_in_ranges_from_the_fermi_level": {"−1.5 to 0 eV": 0.33, "−0.3 to 0 eV": 0.48, "0 to 0.3 eV": 0.61, "0 to 1.5 eV": 0.8}, "shares_at_the_fermi_level_percent": {"Zr 4d": 83, "Te 5p": 6, "P 3p": 3, "Te 5s": 1, "the rest": 7}, "states_at_the_fermi_level_per_eV_per_atom_of_its_element": {"Zr 4d": 0.87, "P 3p": 0.072, "Te 5s": 0.021, "Te 5p": 0.12}}, "structure": {"cell": {"a": 3.827, "c": 20.384}, "sites": [["Zr", "3a", 0, 0, 0], ["Zr", "3a", 0, 0, 0.2012], ["P", "3a", 0, 0, 0.6002], ["Te", "3a", 0, 0, 0.7691]], "relaxed_in": "r²SCAN", "starting_structure": "a calculated one from the Alexandria database"}, "ground_state": {"method": "r²SCAN", "program": "our DFT code", "energy_above_hull_meV_per_atom": 76, "magnetic_order": "none"}, "notes_on_the_results": {"notes": ["Part of Zr 4d lies far down, among the s bands, which pull its lower mark down to −7.9 eV, so that isn't given as a value.", "Within 1.5 eV of the Fermi level the density of states, per eV and atom and averaged over about 0.1 eV, is highest (1.03) at the upper end of that range. Within 1.5 eV of the Fermi level it is lowest (0.078) at −0.70 eV.", "The remaining notes are on the crystal's structure and ground state.", "The crystal lies 76 meV per atom above another structure of this formula, one built by analogy with a form of Zr₂CS, in space group P6_3/mmc."]}, "run_times": {"this_property": ["Our DFT code, r²SCAN single point with density of states (4 atoms, 11×11×11 k-mesh, 20×20×20 k-mesh for the density of states): 17 s on 16 vCPUs (AMD EPYC)."]}}